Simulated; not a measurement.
{"formula": "Ta6C5", "space_group": "C2/m", "property": "plasma frequency and Fermi velocity", "method": {"name": "r²SCAN", "program": "The DFT code and BoltzTraP2 26.3.1", "known_error": "In our tests on 28 metals, its plasma frequencies missed the measured ones by 13% in the median and were mostly too high, most of all in the magnets Fe and FeSn, at 1.7 and 2.6 times the measured."}, "notes": ["BoltzTraP2 interpolated the bands from 1241 irreducible k-points. The sums over the Fermi surface are at 300 K, without spin–orbit coupling. The plasma frequency is Drude's, unscreened. All electrons are taken to have one mean free path λ, which isn't calculated. Correlations that make electrons heavier are left out."], "values": {"plasma_frequency_eV": 3.87, "rms_fermi_velocity_1e5_m_per_s": 4.76, "resistivity_times_mean_free_path_1e-16_ohm_m2": 17.0, "lowest_plasma_frequency_eV": 3.37, "highest_plasma_frequency_eV": 4.16, "resistivity_times_mean_free_path_along_best_axis_1e-16_ohm_m2": 15.3, "resistivity_times_mean_free_path_along_worst_axis_1e-16_ohm_m2": 21.9}, "structure": {"cell": {"a": 5.447, "b": 9.44, "c": 5.439, "beta": 109.72}, "sites": [["Ta", "4i", 0.2392, 0, 0.7607], ["Ta", "8j", 0.2439, 0.174, 0.2481], ["C", "2a", 0, 0, 0], ["C", "4g", 0, 0.3328, 0], ["C", "4h", 0, 0.1642, 0.5]], "relaxed_in": "r²SCAN", "starting_structure": "a calculated one, made by putting other elements into a structure from the Materials Project or the Crystallography Open Database and relaxing it with the learned potential PET-OMat"}, "ground_state": {"method": "r²SCAN", "program": "dft", "energy_above_hull_meV_per_atom": 0, "magnetic_order": "none"}, "notes_on_the_results": {"notes": ["The plasma frequency is 4.16 eV at 14° from a, 4.04 along b and 3.37 at 14° from the normal to the ab plane, with a root mean square of 3.87.", "The resistivity times λ is 15.3 × 10⁻¹⁶ Ω m² at 17° from a, 15.4 along b and 21.9 at 17° from the normal to the ab plane, with a harmonic mean of 17.0."]}, "run_times": {"this_property": ["r²SCAN single point with band energies, 5 runs (11 atoms, 7×7×7 k-mesh): from 7 s (bands at 165 k-points) to 17 s (bands at 1,241 k-points) on 16 vCPUs (AMD EPYC), summing to 61 s.", "BoltzTraP2, band interpolation and Boltzmann transport, 3 runs (11 atoms, 4 bands): from 6 s (165 irreducible k-points) to 14 s (1,241 irreducible k-points) on 4 vCPUs (Intel Xeon), summing to 26 s.", "Together these used 18 vCPU-minutes."]}}